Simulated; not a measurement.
{"formula": "MgZnGa", "space_group": "Amm2", "property": "Bader charges", "method": {"name": "r²SCAN, with Bader's analysis of the density", "program": "our DFT code", "known_error": "In our tests on over 100 crystals, our DFT code's and VASP's mean charges of an element differed by 0.01 e in the median, and by about 0.3 e at most, in perchlorates, where our DFT code's match a calculation with all the electrons."}, "notes": ["Sites are numbered by element in the order of the structure's list, and are given only where an element's atoms differ by 0.05 e or more.", "A Bader charge is not an oxidation state: in a salt it's usually smaller, and in an alloy it also counts how the atoms share the space.", "Our own script averages the atoms' charges, and gives any maximum of the density on a bond between two like atoms of a non-metal or metalloid to those atoms.", "Electrons between the atoms, as in an electride, count as an atom's unless the density has a maximum there."], "structure": {"cell": {"a": 4.09, "b": 11.479, "c": 6.685}, "sites": [["Mg", "2a", 0, 0, 0], ["Mg", "4d", 0, 0.2126, 0.3629], ["Zn", "2b", 0.5, 0, 0.3336], ["Zn", "4e", 0.5, 0.1213, 0.699], ["Ga", "2a", 0, 0, 0.576], ["Ga", "4e", 0.5, 0.1666, 0.0762]], "relaxed_in": "r²SCAN", "starting_structure": "a calculated one from the Alexandria database"}, "values": {"mean_charges_e": {"Mg": 1.57, "Zn": -0.32, "Ga": -1.25}, "charges_of_unlike_sites_e": {"Ga1": -0.95, "Ga2": -1.4}, "mean_basin_volumes_Å3": {"Mg": 6.7, "Zn": 18.8, "Ga": 26.8}}, "ground_state": {"method": "r²SCAN", "program": "our DFT code", "energy_above_hull_meV_per_atom": 45, "magnetic_order": "none"}, "notes_on_the_results": {"notes": ["The remaining notes are on the crystal's structure and ground state.", "The crystal's structure is within 0.1 Å of space group P-62m.", "Another structure of this formula, one from Alexandria in space group C2/m, lies 5 meV per atom below the crystal."]}, "run_times": {"this_property": ["Our DFT code, r²SCAN single point with Bader charges (9 atoms, 648 k-points): 62 s on 4 vCPUs (Intel Xeon)."]}}